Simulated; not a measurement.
{"formula": "Sn2Si2O7", "space_group": "P-1", "property": "band gap", "method": {"name": "HSE06, without phonons or spin–orbit coupling, but for the values that name the coupling", "program": "dft"}, "notes": ["HSE06's band edges were sought on its k-mesh, at points where the ground state's bands lie at or near their edges, and where its own levels pointed to a narrower gap. So a place that symmetry doesn't fix is usually taken from those bands, and is only rough.", "The change that spin–orbit coupling makes to the gap is from HSE06 made self-consistent with it.", "Coordinates of k are in the reciprocal axes of the conventional cell."], "values": {"band_gap_eV": 4.02, "gap_type": "indirect", "valence_top_at": "zone-boundary point k = (0.5, 0.5, 0.5)", "conduction_bottom_at": "near k = (0.08, −0.17, 0.28)", "least_direct_gap_eV": 4.06, "least_direct_gap_at": "near k = (0.01, −0.29, 0.27)", "band_gap_with_spin_orbit_eV": 4.01, "least_direct_gap_with_spin_orbit_eV": 4.06}, "structure": {"cell": {"a": 6.619, "b": 6.682, "c": 12.804, "alpha": 80.32, "beta": 84.9, "gamma": 82.83}, "sites": [["Sn", "2i", 0.0655, 0.2563, 0.3812], ["Sn", "2i", 0.1563, 0.7422, 0.8592], ["Sn", "2i", 0.3476, 0.5802, 0.15], ["Sn", "2i", 0.4232, 0.8098, 0.36], ["Si", "2i", 0.0593, 0.2151, 0.7022], ["Si", "2i", 0.149, 0.2241, 0.9258], ["Si", "2i", 0.3551, 0.1056, 0.1278], ["Si", "2i", 0.4324, 0.7115, 0.6291], ["O", "2i", 0.0587, 0.5717, 0.2701], ["O", "2i", 0.0718, 0.7474, 0.0114], ["O", "2i", 0.1022, 0.8982, 0.3507], ["O", "2i", 0.1179, 0.0888, 0.8287], ["O", "2i", 0.1473, 0.2275, 0.1794], ["O", "2i", 0.2176, 0.7624, 0.7006], ["O", "2i", 0.2368, 0.4365, 0.8789], ["O", "2i", 0.2718, 0.2228, 0.6328], ["O", "2i", 0.3062, 0.0871, 0.0069], ["O", "2i", 0.3618, 0.714, 0.5128], ["O", "2i", 0.4092, 0.8783, 0.1954], ["O", "2i", 0.4129, 0.1204, 0.3633], ["O", "2i", 0.4554, 0.7641, 0.8727], ["O", "2i", 0.4519, 0.5116, 0.3207]], "relaxed_in": "r²SCAN", "starting_structure": "a calculated one from the Materials Project"}, "ground_state": {"method": "r²SCAN", "program": "dft", "energy_above_hull_meV_per_atom": 88, "band_gap_eV": 3.27, "band_gap_with_spin_orbit_eV": 3.26, "magnetic_order": "none"}, "notes_on_the_results": {"on_the_method": {"known_error": "In our tests on crystals other than halides to which it gave 4 to 6 eV, HSE06 missed 14 measured band gaps by 0.4 eV on average, nearly always too narrow, and 28 edges of absorption by as much, either way."}}, "run_times": {"this_property": ["HSE06 single point with band energies, 2 runs (44 atoms): 47 s (8 k-points, bands at 3 k-points) and 65 s (12 k-points, bands at 8 k-points) on 16 vCPUs (AMD EPYC).", "HSE06+SOC single point with band energies (44 atoms, 8 k-points, bands at 3 k-points): 16 min on 8 vCPUs (AMD EPYC).", "Together these used 2.6 vCPU-hours."]}}